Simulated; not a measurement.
{"film": "MoSi2", "face": "tetragonal MoSi₂(112)", "precursor": "MoO2Cl2", "co_reactants": ["SiH4"], "about": "A calculated cycle of thermal atomic layer deposition (ALD), in growth on one face of the film itself, so it says nothing of nucleation on another material. Its values are calculated, and use a measurement only where they say so. The precursor and the process may never have been tried, and volatility wasn't calculated. * marks an adsorbed species, (g) a gas and (s) a solid. Formulas show which atoms are joined, and no multiple bonds.", "caveat": "In rev-vdW-DF2's tests of this slab with Cl, CO and an adatom, a finer k-mesh than the energies' moved an energy of adsorption by up to 0.02 eV (1.8%), a wider cell (where the site was the same) by 0.03 eV (2.3%), and more held layers by 0.09 eV (7.4%), where the percentages are of those energies' mean size. Its outer atoms shift off their symmetric places, in patterns that lie within 0.02 eV a cell of one another. The film is taken to be this form of the crystal, though it may grow in another, or be amorphous.", "series": ["Thermal ALD on tetragonal MoSi₂(112) with SiH4, in which the metal's precursor changes", "Thermal ALD on tetragonal MoSi₂(112) from MoO2Cl2, in which the co-reactant changes", "Thermal ALD from MoO2Cl2 and SiH4, in which the film or its face changes"], "conditions": "MoO2Cl2 at 10 Pa for 2 s, then SiH4 at 100 Pa for 10 s, each followed by 5 s in vacuum.", "method": {"slab": "The slab was cut from the crystal at rev-vdW-DF2's lattice (a = 3.215, c = 7.867 Å), and is 8.3 Å thick, with its lowest 57% of atoms held and Si outermost. In rev-vdW-DF2 it had the lowest surface energy of 19 endings of 9 low-index faces that aren't polar, each in its smallest cell, at chemical potentials midway between those of the film's equilibria with its two neighbouring solids.", "dft": "Plane-wave PAW DFT in our DFT code. Each adsorbed fragment and each step was calculated alone on a slab about 11 to 14 Å wide. Learned potentials proposed poses and paths, and rev-vdW-DF2 gave the structures and the adsorbates' harmonic vibrations. r²SCAN+rVV10, optB88-vdW and RPBE are single points on those. optB88-vdW is close kin to rev-vdW-DF2, so their agreement shows little. RPBE has no dispersion, and can leave a molecule unbound on those structures, which acts as a false barrier to its landing, so its kinetics means little for bulky precursors.", "network": "The steps were listed by rule: the loss of each ligand, the scissions of small fragments, chosen transfers of H and of ligands, and the ways to volatile products. A step outside that list may be faster. A metal complex or silane that any of our cycles doses is taken only in the pose in which it lands, even where a step makes it on the face. Some have a form that is lower by 0.2 to about 2 eV, so such a step can be far too slow.", "rates": "Harmonic transition-state theory, on the adsorbates' own modes less a saddle's lowest, with those under 50 cm⁻¹ raised to that, and ideal gases with their full entropy. There's no tunnelling, and equivalent paths count once. Diffusion and a molecule's landing in its adsorbed state are assumed to have no barrier. An atom joins or leaves a solid, with no barrier, as a bare adatom. On a flat face a lone one usually lies well above the solid, so the last ligand may leave more easily at a real step or island. A metal atom can also do so with one of the face's O, as at a kink, and in a further run with one halogen. Either can give etching, which may or may not be real. Where DFT's layers of a compound film's own elements, or of Al or Zn, gather into islands, atoms also pass straight between those and the solids, which can speed etching as well as growth, though a step's values are a lone adatom's. Other atoms first have to leave theirs.", "simulation": "Our own mean-field rate equations, with 15 sites a nm² and nothing fitted to measurements, ran from the clean face for up to 100 cycles. Residues can go on building up for thousands, so even a growth that isn't marked as still changing may later fall, or stop. By-products never return, one with a metal, Si or B but no C or H leaves no faster than its vapour pressure in that functional allows (where it isn't also a reactant, and the calculated solids and 100 Pa of O2 can make it up; RPBE's is often many powers of ten above the others', and can give false etching), and the face keeps its structure. In a cycle, residues stay on top and block the face, and a solid that their chemical potentials favour is only noted. The precursor was also run by itself, on the steps that all its cycles on this face share, and once more with its metal's carbides, nitrides, oxides and phosphides free to grow and one atomic layer of the film within reach. Any carbon of its own can also become graphite, with no barrier, in a third such run, and in no other. In those three its own O, and its N except on a nitride, are crowded as its other fragments are. No other solid has a surface of its own, so the model can miss the growth of an oxide that ends a real window. The cycles ended sooner only where they repeated exactly, or were very slow to integrate. Any others are marked as still changing if their deposit varied by over 5% plus 0.005 atoms a nm² in the last 30, unless they swing. A swing's mean can depend on the time steps. The metal and each calculated compound of the film's two elements can grow, with no barrier to nucleation or to mixing, though a bare metal atom reaches a compound only through its pure solid, and one atomic layer of the earlier film can react in each cycle, or in the whole of a reactant's run by itself. Many windows rest on that depth. Si or B that nothing takes up stays adsorbed, so its dose limits itself by assumption. Bare foreign adatoms that are under 1e-20 a site name no solid, unless the face also holds islands of them, or bare carbon chains.", "crowding": "A fragment's binding weakens as in DFT's layers of it, or of one with the same two or more atoms other than H, and steeply beyond the densest, which a small cell can make too sharp for a large ligand. Any other, and NH3, is raised by the layer's spreading pressure times its van der Waals footprint, and if it's volatile by at most its binding. Any attraction in DFT's layers is left out, unless single atoms gather into islands. A gas with a calculated vapour pressure counts as volatile above 1e-4 Pa, a sharp switch that can itself start or stop the growth. Only this cycle's own layers lend their curves, so another cycle on this face may crowd the same fragment differently. A molecule that may lie on top of the layer takes almost no room, so one that evaporates slowly can pile up past a layer. A metal complex's saddle is raised as its reactants are, and any other by the mean of its two sides. There are no hydrogen bonds between unlike species, so NH3 and H2O are hindered too much. In 5678 of our rev-vdW-DF2 calculations of a fragment or a saddle in a layer of another, made after this rule was chosen, the mean rise was 0.52 eV, and 0.80 eV by this rule, whose mean error was 0.50 eV (77% of the rises' mean size). 40% of those layers were of O, CO, Cl or F, and 75% on pure metals. A full layer can jam, since a step's products need their whole size in it, which can give a false lack of growth. Growth can be very sensitive to those sizes: making one residue 7% smaller cut one cycle's a hundredfold, and giving fragments that differ only in H their own sizes, in place of one, moved some onsets by over 200 K, in several functionals alike. The model also assumes that H crowds only H, that bare metal atoms crowd only each other, that a co-reactant's own O, N, halogen, Si, B, Al or Zn species crowd only each other (but for O beside a halide or oxide precursor), and that all the rest crowd each other. In DFT's layers those groups do crowd each other. The assumption stands in for a real layer's defects and for reactions on top of it, so the groups' amounts can add up to more than a real face holds. One further run has a single group."}, "checks_against_measurements": ["This model missed our pass mark against published processes (70% of each outcome right, and temperatures within 50 K, better than guessing their median and 75% in order). So did an earlier version, whose cases guided its changes. It ran at its own doses, on flat faces, and is fitted to no case, but wasn't built blind to any. Growth counted, self-limited or not, at any temperature that the paper tried, unless one foreign solid stayed favoured. The figures are rev-vdW-DF2's. Its new cases are too few for a pass. Of 6 processes that grew the metal, it grew it in 3, but all of those are just old cases with one more dose. In 6 that grew an oxide or a nitride, it grew no metal, but nothing else either. For 7 precursors, its temperatures of decomposition were a mean 219 K from the published ones (42% of the absolute temperature; +162 K with its sign), or 120 K (23%; +40 K) if their carbon can become graphite, against 85 K for guessing their median. Many of the published ones are only upper bounds, and one is disputed. On the old cases, which are no test of the changes, it grew the metal in 19 of the 24 that did (RPBE in 4, and rev-vdW-DF2 in 2 if every adsorbate crowds every other), and wrongly in 3 of the 11 that didn't. It was off by 78 K (16%; +58 K) in 18 lowest reported temperatures of growth, against 47 K for guessing, and by 267 K (50%; +255 K) in 8 of decomposition, or 126 K (24%; +37 K) with graphite, against 86 K. Temperatures outside 50 to 650 °C count as those ends, and without graphite 9 of the 15 precursors didn't decompose below 650 °C. Most of the processes that grew the metal burn the ligands of Ru, Rh or Ir, and none confirms the model's growth from a chloride, or of a silicide or an aluminide.", "Against the tabulated enthalpies of 26 whole reactions of 12 precursors (halides, carbonyls and RuO₄), for each molecule of precursor, the mean absolute error was 1.57 eV (47% of the mean size) in rev-vdW-DF2, 1.59 (47%) in r²SCAN+rVV10, 1.94 (57%) in optB88-vdW and 1.76 (52%) in RPBE. Every one was too far uphill in every method, so the methods' spread doesn't show this error. VASP repeated three of them in all but RPBE, and was a further 0.05 to 0.36 eV uphill (2% to 13% of the error). In rev-vdW-DF2, 93 differences between them of over 0.3 eV (5.1 on average) were 15% off, and 95% had the right sign. So rev-vdW-DF2 missed our pass mark (0.5 eV and 15%). For 3 that burn two precursors' ligands, the mean absolute error was 5.53 eV (8.9% of the mean size) in rev-vdW-DF2, 4.46 (7.1%) in r²SCAN+rVV10, 5.67 (9.1%) in optB88-vdW and 4.88 (7.8%) in RPBE. So rev-vdW-DF2 missed our pass mark (the same).", "Against 15 barriers of small molecules on Ru, Rh, Ir and NiAl, derived from measurements (three are those of functionals that match molecular beams, one of them RPBE), the mean absolute error was 0.41 eV (46% of the mean size) in rev-vdW-DF2, 0.50 (55%) in r²SCAN+rVV10, 0.35 (39%) in optB88-vdW and 0.16 (18%) in RPBE. On average rev-vdW-DF2 put the 7 from the gas 0.56 eV (77%) too low, the 5 splittings on the surface 0.29 eV (31%) too low and the 3 recombinations 0.28 eV (22%) too high. In rev-vdW-DF2, 29 differences between them of over 0.2 eV (0.87 on average) were 58% off, and 86% had the right sign. So rev-vdW-DF2 missed our pass mark (0.2 eV and 25%, with differences under 50% off and 85% right in sign). RPBE met it. Trends between faces are barely tested. No measured case had a halogen, a precursor or a large ligand, or was on Mo or a silicide.", "Against 9 binding energies of H, O and small molecules on Ru, Rh and Ir, derived from measurements, the mean absolute error was 0.33 eV (29% of the mean size) in rev-vdW-DF2, 0.49 (43%) in r²SCAN+rVV10, 0.33 (29%) in optB88-vdW and 0.29 (25%) in RPBE. In rev-vdW-DF2, all of them were too strong. RPBE's error is mostly that of NH₃ and two alkanes, which it binds too weakly or not at all. In rev-vdW-DF2, 7 differences between them of over 0.2 eV (0.61 on average) were 25% off, and 100% had the right sign. So rev-vdW-DF2 missed our pass mark (0.2 eV and 25%, with differences under 50% off and 85% right in sign). Trends between faces are barely tested. No measured case had a halogen, a precursor or a large ligand, or was on Mo or a compound."], "this_network": {"fragments": 45, "steps": {"with a saddle": 62, "with no saddle on their lowest proposed path": 4, "with an estimated top": 3, "dropped, since a fragment of theirs falls apart by itself": 1, "left out for want of a value": 1}, "layers": 9, "left_out": ["MoO(OH)Cl2* + H* → MoOCl2* + H2O*"]}, "how_steps_are_given": "Each functional's list is the reaction energy and the barrier (electronic, in eV), and log10 of the rate constant per second at 200, 300 and 400 °C. All are for the bare face, and count from reactants that lie apart, so crowding changes them. A rate is the constant times each reactant's coverage, and a landing's is for one site at its dose's pressure. The bonds and the prefactor are rev-vdW-DF2's, and the prefactor goes with the electronic barrier at 300 °C. The lists of fastest steps rank only scissions, chosen transfers and desorption, and not additions or most other reverse steps, which may be faster.", "cycle": {"simulation": "rev-vdW-DF2's at 575 °C", "outcome": "self-limited growth, with solid SiO2 favoured", "its last cycle's balance for each Mo atom, to two figures, without traces but with side reactions, which an endless supply of gas can make huge": "1.2 MoO2Cl2(g) + 5.1 SiH4(g) → MoSi2(s) + 0.1 MoOCl2(g) + 0.072 MoO2Cl(g) + SiCl2(g) + 2.1 SiO(g) + 10 H2(g)", "route": "One closed route along that cycle's net flows, for one unit of MoSi2. Others run beside it, so its net reaction needn't be the balance.", "net": {"reaction": "MoO2Cl2(g) + 5 SiH4(g) → MoSi2(s) + SiCl2(g) + 2 SiO(g) + 10 H2(g)", "electronic energy, and free energy at 200, 300 and 400 °C with each gas at 1 bar, in eV": {"rev-vdW-DF2": [1.11, -3.15, -3.95, -4.77], "r²SCAN+rVV10": [2.07, -2.19, -2.99, -3.81], "optB88-vdW": [1.67, -2.59, -3.39, -4.21], "RPBE": [1.98, -2.28, -3.08, -3.9]}, "agreement": "The functionals agree on the sign at 300 °C, where they differ by up to 0.96 eV, or 29% of its mean size.", "by_other_methods": {"about": "Enthalpy at 298 K, partly from measurement. The gases and the solid's free atoms are in each method, in Gaussians, with rev-vdW-DF2's vibrations. The atoms condense by their elements' measured enthalpies of sublimation (CRC Handbook, 2000), and a compound forms from its elements in rev-vdW-DF2. It has no spin–orbit coupling, whose lowering of a heavy atom would put deposition further downhill. No rate or simulation uses it. Against the tabulated enthalpies of 12 reductions of gaseous halides and oxides by H₂, the mean absolute error was 0.46 eV (20% of the mean size) in ωB97M-V, 0.55 (23%) in ωB97M(2) and 0.35 (15%) in CCSD(T). So ωB97M-V missed our pass mark (0.5 eV and 15%). On the 26 reactions by which the slabs' methods were checked, the mean absolute error was 0.72 eV (21% of the mean size) in ωB97M-V, 0.85 (25%) in ωB97M(2) and 0.32 (9.4%) in CCSD(T). On the 3 that burn ligands, the mean absolute error was 1.68 eV (2.7% of the mean size) in ωB97M-V, 1.68 (2.7%) in ωB97M(2) and 0.32 (2.1%) in CCSD(T) (on the 1 that gave a value). No scored case had Rh or Ir.", "enthalpy_at_25_°C_eV": {"CCSD(T)": -0.2, "ωB97M-V": -0.52, "ωB97M(2)": 0.43}}}, "doses": [{"dose": "MoO2Cl2", "sum": "MoO2Cl2(g) + 3 Si* → MoSi2(s) + SiCl2(g) + 2 O*", "steps": [{"step": "MoO2Cl2(g) → MoO2Cl2*", "rev-vdW-DF2": [-2.96, 0.0, 3.8, 3.7, 3.7], "r²SCAN+rVV10": [-3.25, 0.0, 3.8, 3.7, 3.7], "optB88-vdW": [-3.02, 0.0, 3.8, 3.7, 3.7], "RPBE": [-1.4, 0.0, 3.8, 3.7, 3.7]}, {"step": "MoO2Cl2* → MoO2Cl* + Cl*", "rev-vdW-DF2": [-1.05, 0.19, 10.9, 11.2, 11.4], "r²SCAN+rVV10": [-1.29, 0.0, 13.0, 13.0, 13.0], "optB88-vdW": [-0.99, 0.22, 10.5, 10.9, 11.2], "RPBE": [-1.35, 0.19, 10.8, 11.1, 11.4], "bonds_at_the_saddle": "Mo–Cl 3.00 Å", "log10_prefactor": 12.8}, {"step": "MoO2Cl* → MoO2* + Cl*", "rev-vdW-DF2": [-0.28, 0.35, 8.7, 9.4, 9.8], "r²SCAN+rVV10": [-0.41, 0.42, 8.0, 8.8, 9.3], "optB88-vdW": [-0.27, 0.36, 8.6, 9.2, 9.7], "RPBE": [-0.44, 0.38, 8.4, 9.1, 9.6], "bonds_at_the_saddle": "Mo–Cl 2.77 Å", "log10_prefactor": 12.4}, {"step": "MoO2* → MoO* + O*", "rev-vdW-DF2": [0.28, 1.18, 0.2, 2.4, 3.9], "r²SCAN+rVV10": [0.42, 1.35, -1.7, 0.8, 2.6], "optB88-vdW": [0.26, 1.17, 0.2, 2.4, 3.9], "RPBE": [0.41, 1.38, -2.0, 0.6, 2.4], "bonds_at_the_saddle": "Mo–O 2.21 Å", "log10_prefactor": 12.7}, {"step": "MoO* → Mo(s) + O*, as at a kink, with no saddle by assumption", "reaction_energy_eV": {"rev-vdW-DF2": -0.27, "r²SCAN+rVV10": -0.16, "optB88-vdW": -0.31, "RPBE": 0.09}}, {"step": "1/2 Mo(s) + Si* → 1/2 MoSi2(s)", "times": "2", "reaction_energy_eV": {"rev-vdW-DF2": -0.72, "r²SCAN+rVV10": -0.85, "optB88-vdW": -0.66, "RPBE": -0.72}}, {"step": "Cl* + Si* → SiCl*", "rev-vdW-DF2": [0.59, 0.89, 3.0, 4.7, 5.8], "r²SCAN+rVV10": [0.56, 1.07, 1.0, 3.0, 4.4], "optB88-vdW": [0.61, 0.84, 3.6, 5.1, 6.2], "RPBE": [0.62, 0.97, 2.2, 4.0, 5.2], "bonds_at_the_saddle": "Si–Cl 2.22 Å", "log10_prefactor": 12.5}, {"step": "SiCl* + Cl* → SiCl2*", "rev-vdW-DF2": [0.26, 0.56, 6.3, 7.3, 8.1], "r²SCAN+rVV10": [0.31, 0.68, 5.0, 6.3, 7.1], "optB88-vdW": [0.18, 0.5, 6.9, 7.8, 8.5], "RPBE": [0.37, 0.69, 4.9, 6.2, 7.1], "bonds_at_the_saddle": "Cl–Si 2.32 Å", "log10_prefactor": 12.2}, {"step": "SiCl2* → SiCl2(g)", "rev-vdW-DF2": [2.14, 2.14, -4.7, -1.0, 1.7], "r²SCAN+rVV10": [2.51, 2.51, -8.7, -4.2, -1.1], "optB88-vdW": [2.11, 2.11, -4.4, -0.7, 1.8], "RPBE": [1.42, 1.42, 3.0, 5.4, 7.0], "log10_prefactor": 17.9}]}, {"dose": "SiH4", "sum": "5 SiH4(g) + 2 O* → 2 SiO(g) + 10 H2(g) + 3 Si*", "steps": [{"step": "SiH4(g) → SiH4*", "times": "5", "rev-vdW-DF2": [-0.23, 0.0, 5.2, 5.1, 5.1], "r²SCAN+rVV10": [-0.22, 0.0, 5.2, 5.1, 5.1], "optB88-vdW": [-0.28, 0.0, 5.2, 5.1, 5.1], "RPBE": [0.1, 0.1, 3.1, 3.6, 3.9]}, {"step": "SiH4* → SiH3* + H*", "times": "5", "rev-vdW-DF2": [-1.08, 0.46, 6.4, 7.2, 7.7], "r²SCAN+rVV10": [-1.25, 0.39, 7.2, 7.8, 8.3], "optB88-vdW": [-1.06, 0.55, 5.5, 6.4, 7.0], "RPBE": [-1.09, 0.6, 5.0, 6.0, 6.7], "bonds_at_the_saddle": "Si–H 1.83 Å", "log10_prefactor": 11.2}, {"step": "SiH3* → SiH2* + H*", "times": "5", "rev-vdW-DF2": [-0.35, 0.28, 8.9, 9.3, 9.6], "r²SCAN+rVV10": [-0.47, 0.24, 9.2, 9.6, 9.9], "optB88-vdW": [-0.28, 0.4, 7.5, 8.2, 8.7], "RPBE": [-0.2, 0.49, 6.6, 7.4, 8.0], "bonds_at_the_saddle": "Si–H 1.99 Å", "log10_prefactor": 11.7}, {"step": "SiH2* → SiH* + H*", "times": "5", "rev-vdW-DF2": [-0.22, 0.57, 6.9, 7.9, 8.6], "r²SCAN+rVV10": [-0.29, 0.65, 6.1, 7.3, 8.1], "optB88-vdW": [-0.13, 0.63, 6.4, 7.4, 8.2], "RPBE": [-0.25, 0.64, 6.2, 7.3, 8.1], "bonds_at_the_saddle": "Si–H 2.00 Å", "log10_prefactor": 13.0}, {"step": "SiH* → Si* + H*", "times": "5", "rev-vdW-DF2": [-0.4, 0.44, 8.8, 9.6, 10.1], "r²SCAN+rVV10": [-0.34, 0.53, 7.9, 8.8, 9.5], "optB88-vdW": [-0.42, 0.46, 8.6, 9.4, 10.0], "RPBE": [-0.44, 0.44, 8.8, 9.6, 10.1], "bonds_at_the_saddle": "Si–H 1.57 Å", "log10_prefactor": 13.4}, {"step": "Si* + O* → SiO*", "times": "2", "rev-vdW-DF2": [-0.06, 0.78, 4.6, 6.1, 7.1], "r²SCAN+rVV10": [-0.08, 0.9, 3.3, 4.9, 6.1], "optB88-vdW": [-0.05, 0.71, 5.3, 6.6, 7.6], "RPBE": [-0.17, 0.78, 4.5, 6.0, 7.0], "bonds_at_the_saddle": "O–Si 2.95 Å", "log10_prefactor": 12.9}, {"step": "SiO* → SiO(g)", "times": "2", "rev-vdW-DF2": [2.44, 2.44, -9.0, -4.6, -1.5], "r²SCAN+rVV10": [2.8, 2.8, -12.8, -7.7, -4.2], "optB88-vdW": [2.32, 2.32, -7.7, -3.5, -0.6], "RPBE": [1.97, 1.97, -4.0, -0.4, 2.0], "log10_prefactor": 16.9}, {"step": "2 H* → H2*", "times": "10", "rev-vdW-DF2": [0.98, 1.68, -3.9, -0.9, 1.2], "r²SCAN+rVV10": [1.19, 1.86, -5.8, -2.5, -0.1], "optB88-vdW": [1.0, 1.76, -4.7, -1.6, 0.6], "RPBE": [0.97, 1.75, -4.6, -1.5, 0.7], "bonds_at_the_saddle": "H–H 0.95 Å", "log10_prefactor": 13.8}, {"step": "H2* → H2(g)", "times": "10", "rev-vdW-DF2": [0.06, 0.06, 11.5, 11.4, 11.4], "r²SCAN+rVV10": [0.06, 0.06, 11.5, 11.5, 11.4], "optB88-vdW": [0.08, 0.08, 11.3, 11.3, 11.2], "RPBE": [-0.02, 0.0, 12.3, 12.1, 12.0], "log10_prefactor": 12.0}]}]}, "competing_reactions": {"fastest_steps_of_each_reactant_and_ligand": {"MoO2Cl2*": [{"step": "MoO2Cl2* → MoO2Cl* + Cl*", "values": "as above"}, {"step": "MoO2Cl2* → MoOCl2* + O*", "rev-vdW-DF2": [-0.43, 0.39, 8.9, 9.6, 10.1], "r²SCAN+rVV10": [-0.68, 0.17, 11.2, 11.5, 11.7], "optB88-vdW": [-0.37, 0.47, 8.1, 8.9, 9.5], "RPBE": [-0.33, 0.52, 7.5, 8.4, 9.1], "bonds_at_the_saddle": "Mo–O 2.59 Å", "log10_prefactor": 13.0}, {"step": "MoO2Cl2* + Si* → MoO2Cl* + SiCl*", "rev-vdW-DF2": [-0.47, 0.66, 5.9, 7.1, 8.0], "r²SCAN+rVV10": [-0.73, 0.57, 6.9, 7.9, 8.7], "optB88-vdW": [-0.38, 0.65, 6.0, 7.2, 8.1], "RPBE": [-0.73, 0.55, 7.2, 8.2, 8.9], "bonds_at_the_saddle": "Mo–Cl 2.43 Å, Cl–Si 2.97 Å", "log10_prefactor": 13.0}, {"step": "MoO2Cl2* → MoO2Cl2(g)", "rev-vdW-DF2": [2.96, 2.96, -12.6, -7.3, -3.5], "r²SCAN+rVV10": [3.25, 3.25, -15.6, -9.8, -5.7], "optB88-vdW": [3.02, 3.02, -13.2, -7.8, -4.0], "RPBE": [1.4, 1.4, 4.1, 6.5, 8.2], "log10_prefactor": 18.8}], "SiH4*": [{"step": "SiH4* → SiH4(g)", "rev-vdW-DF2": [0.23, 0.23, 11.5, 11.7, 11.8], "r²SCAN+rVV10": [0.22, 0.22, 11.5, 11.8, 11.9], "optB88-vdW": [0.28, 0.28, 11.0, 11.3, 11.5], "RPBE": [-0.1, 0.0, 13.0, 13.1, 13.1], "log10_prefactor": 13.7}, {"step": "SiH4* → SiH3* + H*", "values": "as above"}, {"step": "SiH4* + Cl* → SiH3* + HCl*", "rev-vdW-DF2": [0.67, 1.46, -3.2, -0.7, 1.1], "r²SCAN+rVV10": [0.69, 1.52, -3.9, -1.3, 0.6], "optB88-vdW": [0.73, 1.56, -4.3, -1.6, 0.4], "RPBE": [0.65, 1.65, -5.3, -2.4, -0.3], "bonds_at_the_saddle": "Si–H 1.80 Å, H–Cl 1.70 Å", "log10_prefactor": 12.1}]}, "the_precursor_alone": {"about": "One dose and purge of the precursor on the clean face at 400 °C, in rev-vdW-DF2's simulation.", "gases_given_off_less_taken_up_per_nm2": {"MoO2Cl2(g)": -8.1, "SiCl2(g)": 5.5, "MoOCl3(g)": 1.6, "MoCl4(g)": 0.04, "MoOCl2(g)": 0.011}, "left_on_each_nm2": {"O*": 14, "SiO*": 0.07}, "one_of_its_routes": "1/15 MoSi2(s) + MoO2Cl2(g) → 2/15 Mo3Si(s) + 2/3 MoOCl3(g) + 4/3 O*", "steps": [{"step": "MoO2Cl2(g) → MoO2Cl2*", "values": "as above"}, {"step": "MoO2Cl2* → MoO2Cl* + Cl*", "values": "as above"}, {"step": "MoO2Cl* → MoOCl* + O*", "rev-vdW-DF2": [-0.12, 0.87, 3.4, 5.0, 6.1], "r²SCAN+rVV10": [-0.14, 1.06, 1.4, 3.4, 4.7], "optB88-vdW": [-0.15, 0.85, 3.6, 5.2, 6.3], "RPBE": [-0.04, 0.99, 2.1, 4.0, 5.2], "bonds_at_the_saddle": "Mo–O 2.22 Å", "log10_prefactor": 12.7}, {"step": "MoOCl* → MoO* + Cl*", "times": "1/3", "rev-vdW-DF2": [0.13, 0.74, 4.8, 6.1, 7.1], "r²SCAN+rVV10": [0.14, 0.86, 3.5, 5.1, 6.2], "optB88-vdW": [0.14, 0.75, 4.7, 6.1, 7.1], "RPBE": [0.02, 0.74, 4.8, 6.1, 7.1], "bonds_at_the_saddle": "Mo–Cl 3.03 Å", "log10_prefactor": 12.7}, {"step": "MoOCl* + Cl* → MoOCl2*", "times": "2/3", "rev-vdW-DF2": [0.75, 0.89, 2.9, 4.5, 5.7], "r²SCAN+rVV10": [0.74, 0.88, 3.0, 4.6, 5.8], "optB88-vdW": [0.78, 0.88, 3.0, 4.6, 5.8], "RPBE": [1.07, 1.1, 0.6, 2.7, 4.1], "bonds_at_the_saddle": "Mo–Cl 3.20 Å", "log10_prefactor": 12.4}, {"step": "MoOCl2* + Cl* → MoOCl3*", "times": "2/3", "rev-vdW-DF2": [0.94, 0.98, 1.9, 3.7, 5.0], "r²SCAN+rVV10": [1.12, 1.14, 0.1, 2.2, 3.7], "optB88-vdW": [0.94, 0.95, 2.1, 3.9, 5.2], "RPBE": [1.19, 1.19, -0.3, 1.9, 3.5], "bonds_at_the_saddle": "Mo–Cl 3.07 Å", "log10_prefactor": 12.3}, {"step": "MoOCl3* → MoOCl3(g)", "times": "2/3", "rev-vdW-DF2": [3.14, 3.14, -13.4, -7.7, -3.8], "r²SCAN+rVV10": [3.37, 3.37, -15.8, -9.7, -5.5], "optB88-vdW": [3.08, 3.08, -12.7, -7.2, -3.3], "RPBE": [1.42, 1.42, 4.9, 7.4, 9.1], "log10_prefactor": 19.9}, {"step": "MoO* → Mo(s) + O*, as at a kink, with no saddle by assumption", "times": "1/3", "values": "as above"}, {"step": "3/4 Mo5Si3(s) → 5/4 Mo3Si(s) + Si*", "times": "0.1067", "reaction_energy_eV": {"rev-vdW-DF2": 0.75, "r²SCAN+rVV10": 0.87, "optB88-vdW": 0.73, "RPBE": 0.77}}, {"step": "1/2 Mo(s) + Si* → 1/2 MoSi2(s)", "times": "2/3", "values": "as above"}, {"step": "5/7 MoSi2(s) → 1/7 Mo5Si3(s) + Si*", "times": "0.56", "reaction_energy_eV": {"rev-vdW-DF2": 0.59, "r²SCAN+rVV10": 0.69, "optB88-vdW": 0.53, "RPBE": 0.58}}]}, "by_thermodynamics": {"about": "Each reactant's most favourable overall reaction by itself or with the film, whatever its rate, among the calculated solids and this network's gases, by rev-vdW-DF2's free energy at 300 °C.", "MoO2Cl2": {"reaction": "3/2 MoSi2(s) + MoO2Cl2(g) → 1/2 Mo5Si3(s) + SiO2(s) + 1/2 SiCl4(g)", "electronic energy, and free energy at 200, 300 and 400 °C with each gas at 1 bar, in eV": {"rev-vdW-DF2": [-4.23, -3.56, -3.43, -3.3], "r²SCAN+rVV10": [-4.87, -4.19, -4.06, -3.94], "optB88-vdW": [-4.54, -3.86, -3.73, -3.61], "RPBE": [-3.18, -2.5, -2.37, -2.25]}, "agreement": "The functionals agree on the sign at 300 °C, where they differ by up to 1.69 eV, or 50% of its mean size."}, "SiH4": {"reaction": "SiH4(g) → Si(s) + 2 H2(g)", "electronic energy, and free energy at 200, 300 and 400 °C with each gas at 1 bar, in eV": {"rev-vdW-DF2": [-0.24, -0.74, -0.84, -0.94], "r²SCAN+rVV10": [-0.18, -0.69, -0.78, -0.88], "optB88-vdW": [-0.2, -0.7, -0.8, -0.9], "RPBE": [0.0, -0.51, -0.6, -0.7]}, "agreement": "The functionals agree on the sign at 300 °C, where they differ by up to 0.24 eV, or 32% of its mean size."}}, "decomposition_in_the_gas": {"method": "Single points in Gaussian bases in our DFT code, on PBE0-D3(BJ) structures, for the single steps that a search with the learned potential OrbMol-v2 found likeliest. Saddles have transition-state theory's rates, and bonds that break without one a ceiling, from rejoining at every collision. The rates are for 10 Pa of the vapour in 100 Pa of N2, and are forward ones alone, so less is lost where the products rejoin. Surfaces, chains and routes of several steps aren't counted, and can be far faster. Against 5 measured rates of silanes' and aluminium alkyls' eliminations at high pressure, the rates were off by a mean factor of 18.1 in ωB97M-V, 19.8 in PBE0-D3(BJ) and 86.0 in r²SCAN-D4. As free-energy barriers, in ωB97M-V, 8 differences between them of over 0.2 eV (0.68 on average) were 29% off, and 100% had the right sign. So ωB97M-V missed our pass mark (tenfold, with differences under 50% off and 85% right in sign). No transition metal's rate was checked, nor the slowing at low pressure. These rates aren't in the simulation.", "MoO2Cl2": {"fastest_at_400_°C": "MoO2Cl2 → MoO2Cl + Cl", "log10 of a ceiling on the calculated channels' forward rate per second at 200, 300 and 400 °C": {"ωB97M-V": [-27.8, -20.4, -15.4], "PBE0-D3(BJ)": [-28.8, -21.3, -16.1], "r²SCAN-D4": [-30.6, -22.7, -17.2], "ωB97M(2)": [-29.0, -21.4, -16.2], "CCSD(T)": [-27.8, -20.5, -15.4]}}, "SiH4": {"fastest_at_400_°C": "SiH4 → SiH2 + H2", "doubts": ["This molecule is one of the check's. At 837 °C and high pressure, ωB97M-V's rate for single molecules is 7.4 times too slow."], "log10 of the calculated channels' forward rate per second at 200, 300 and 400 °C": {"ωB97M-V": [-13.9, -9.4, -6.3], "PBE0-D3(BJ)": [-14.8, -10.2, -6.9], "r²SCAN-D4": [-15.2, -10.5, -7.2], "ωB97M(2)": [-14.9, -10.2, -7.0], "CCSD(T)": [-14.4, -9.8, -6.7]}}}}, "simulated_growth": {"about": "Simulated every 25 °C. Growth is the metal's atoms a nm² in the last cycle, and counts from 0.15. It's unlimited, as in chemical vapour deposition, if it's over 30 or if a dose of the precursor by itself still deposits over a quarter as much after 200 to 1,900 s of it, on the shared steps, which lack any traps or routes that this cycle's add. That deposit may then still be changing, by tenfold or more. What one reactant deposits otherwise is named at about that share, and etching is a net loss of the metal. Such rates assume an endless supply of gas. Self-limited growth needn't be saturated, since the cycle may clear the residues that stop a reactant by itself. A window is where growth is self-limited, the metal's share of the deposit is within 9 at.% of the film's, the precursor doesn't go on depositing with its residues, and no foreign solid is named. One is named only if it's favoured at the end of every dose (in unlimited growth, of the precursor's), among the elements and the incomplete set of compounds, nearly all binary, that were calculated. The face also has to hold over one atom a nm² of each of its foreign elements, even if only in whole ligands, so a solid may be favoured within a window too. Of several, the one that gains most for each of its atoms is named, though another may be more stable. All four functionals put every checked deposition from a halide, a carbonyl or RuO4 too far uphill, by about half of its enthalpy's mean size, so a lack of growth, or etching, may be false even where they agree.", "doubt": "SiO leaves as fast as its vapour pressure in the model allows at 550 to 650 °C in rev-vdW-DF2; 550 to 650 °C in optB88-vdW; 425 to 475 °C in RPBE. That rate is an upper bound, and the pressure can be several powers of ten off, so any etching, onset or end of growth there is unsure. Near or below the simulated amounts of O*, DFT's layers rebuild the face or react, so their saturation is unsure, and a real face may go on reacting.", "rev-vdW-DF2": {"outcomes": {"50 to 550 °C": "no growth of MoSi2, with solid SiO2 favoured", "575 to 625 °C": "self-limited growth, with solid SiO2 favoured", "650 °C": "self-limited growth, with solid SiO2 favoured; a dose converts or removes nearly all of the main solid within reach, so the amounts may depend on that assumed depth"}, "°C": [100, 150, 200, 250, 300, 350, 400], "Mo in a cycle": [0, 0, 0.0059, 0, 0, 0, 0], "Si in a cycle": [0.01, 0, 0.012, 0, 0, 0, 0], "Mo from the precursor alone": [0.011, 0, 0, 0, 0, 0, 0], "still_changing_in_the_last_cycle": "75, 125 to 150, 225 and 525 °C", "earlier_cycles_that_did_grow_where_the_last_doesn't,_if_ten_or_more": {"100 °C": 13}, "at_400_°C_where_the_cycles_give_no_growth": {"left_on_each_nm2": {"O*": 15, "SiO*": 5.0, "Si*": 2.0}}}, "r²SCAN+rVV10": {"outcomes": {"50 to 650 °C": "no growth of MoSi2, with solid SiO2 favoured"}, "°C": [100, 150, 200, 250, 300, 350, 400], "Mo in a cycle": [0.015, 0.0083, 0, 0.0064, 0, 0, 0], "Si in a cycle": [0.0071, 0.017, 0, 0.013, 0, 0, 0], "Mo from the precursor alone": [0.0056, 0.014, 0, 0, 0, 0, 0], "still_changing_in_the_last_cycle": "125 to 150 °C", "at_400_°C_where_the_cycles_give_no_growth": {"left_on_each_nm2": {"O*": 15, "SiO*": 5.5, "Si*": 0.63}}}, "optB88-vdW": {"outcomes": {"50 to 575 °C": "no growth of MoSi2, with solid SiO2 favoured", "600 to 650 °C": "self-limited growth, with solid SiO2 favoured"}, "°C": [100, 150, 200, 250, 300, 350, 400], "Mo in a cycle": [0, 0, 0, 0, 0, 0, 0], "Si in a cycle": [0, 0.008, 0.065, 0, 0, 0, 0], "Mo from the precursor alone": [0.017, 0, 0, 0, 0, 0, 0], "still_changing_in_the_last_cycle": "200 and 250 °C", "earlier_cycles_that_did_grow_where_the_last_doesn't,_if_ten_or_more": {"100 °C": 12, "275 °C": 11}, "at_400_°C_where_the_cycles_give_no_growth": {"left_on_each_nm2": {"O*": 15, "SiO*": 5.3, "Si*": 1.2}}}, "RPBE": {"outcomes": {"50 to 425 °C": "no growth of MoSi2, with solid SiO2 favoured", "450 to 600 °C": "self-limited growth, off the film's composition, with solid SiO2 favoured", "625 °C": "self-limited growth, off the film's composition, with solid SiO2 favoured; a dose converts or removes nearly all of the main solid within reach, so the amounts may depend on that assumed depth", "650 °C": "self-limited growth, off the film's composition; a dose converts or removes nearly all of the main solid within reach, so the amounts may depend on that assumed depth"}, "°C": [100, 150, 200, 250, 300, 350, 400], "Mo in a cycle": [0.016, 0, 0, 0, 0, 0, 0.029], "Si in a cycle": [-0.0089, 0, 0, 0, 0.024, 0.11, 0.058], "Mo from the precursor alone": [0.013, 0, 0, 0, 0, 0, 0], "still_changing_in_the_last_cycle": "100 and 375 to 425 °C", "earlier_cycles_that_did_grow_where_the_last_doesn't,_if_ten_or_more": {"125 °C": 12}, "at_400_°C_where_the_cycles_give_no_growth": {"left_on_each_nm2": {"O*": 13, "SiO*": 2.3, "H*": 0.15, "Si*": 0.068}, "most_limiting_step": "SiO* → SiO(g), in the dose and purge of SiH4. Its barrier on the bare face is 1.97 eV. Made ten times faster both ways, it raises the growth a few cycles later from 0.028 to 0.075, the most of 1 tried that pile up no residue. Over the last 20 of 200 more cycles the mean growth is 0.098 with that haste, and 0.021 without. The gas's vapour pressure may be what limits it."}}, "rev-vdW-DF2, if every adsorbate crowds every other": {"50 to 650 °C": "no growth of MoSi2, with solid SiO2 favoured"}, "rev-vdW-DF2, if a metal atom can join or leave the film with one halogen, as at a kink": {"50 to 550 °C": "no growth of MoSi2, with solid SiO2 favoured", "575 to 625 °C": "self-limited growth, with solid SiO2 favoured", "650 °C": "self-limited growth, with solid SiO2 favoured; a dose converts or removes nearly all of the main solid within reach, so the amounts may depend on that assumed depth"}}, "one_simulated_cycle": {"about": "Cycle 13 of rev-vdW-DF2's simulation at 575 °C, on each nm². Only the largest amounts are given.", "doses": [{"dose": "MoO2Cl2", "gases_given_off_less_taken_up": {"MoO2Cl2(g)": -0.27, "SiCl2(g)": 0.23, "SiO(g)": 0.15, "MoOCl2(g)": 0.023, "MoO2Cl(g)": 0.016}, "left_after_its_purge": {"O*": 14, "SiO*": 5.6, "Si*": 0.28}, "change_in_solids": {"MoSi2(s)": 0.23}}, {"dose": "SiH4", "gases_given_off_less_taken_up": {"H2(g)": 2.3, "SiH4(g)": -1.2, "SiO(g)": 0.32}, "left_after_its_purge": {"O*": 14, "SiO*": 5.2, "Si*": 1.5}, "change_in_solids": {}}]}, "simulated_window_up_to_400_°C": {"rev-vdW-DF2": "none", "r²SCAN+rVV10": "none", "optB88-vdW": "none", "RPBE": "none", "agreement": "No functional has one.", "rev-vdW-DF2, if every adsorbate crowds every other": "none", "rev-vdW-DF2, if the steps whose tops weren't found have no barrier": "none", "rev-vdW-DF2, if a metal atom can join or leave the film with one halogen, as at a kink": "none"}}